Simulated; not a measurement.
{"formula": "Pt3In7", "space_group": "Im-3m", "property": "core-level shift in X-ray photoemission", "of": {"line": "In 3d", "reference": "indium, in space group 139"}, "method": {"name": "r²SCAN without spin–orbit coupling, with a core electron lifted to the Fermi level on one atom in a supercell of 40 atoms, and the valence electrons relaxed (ΔSCF). Our own script subtracts the reference crystal's result", "program": "VASP 6.6.1", "known_error": "In our tests on 43 lines of metals it missed the measured shifts by 0.3 eV on average, and Pd's and Pt's in intermetallics were about 0.6 too high."}, "notes": ["The sites of In are numbered as the structure lists them, and a value without a site is the mean over its atoms.", "A positive shift is a higher binding energy than the reference's. The initial-state part is from the level's depth in the ground state, and the screening part is positive where the hole is screened less well than in the reference. Satellites, vibrations and surfaces are left out.", "The level's depth is from the crystal's own cell, and the screening part from two runs of the supercell with the same settings, with the hole and without. There the hole's atom is a species of its own, and the others may have softer PAW files.", "The reference was calculated at its measured structure."], "structure": {"cell": {"a": 9.506}, "sites": [["Pt", "12e", 0.3455, 0, 0], ["In", "12d", 0.25, 0, 0.5], ["In", "16f", 0.1626, 0.1626, 0.1626]], "relaxed_in": "r²SCAN", "starting_structure": "a measured one from the Crystallography Open Database"}, "values": {"binding_energy_from_the_fermi_level_eV": 443.85, "binding_energy_shift_eV": -0.05, "initial_state_part_eV": -0.13, "screening_part_eV": 0.08, "binding_energy_from_the_fermi_level_by_site_eV": {"In1": 444.02, "In2": 443.73}, "binding_energy_shift_by_site_eV": {"In1": 0.12, "In2": -0.17}, "initial_state_part_by_site_eV": {"In1": 0.02, "In2": -0.24}, "screening_part_by_site_eV": {"In1": 0.1, "In2": 0.07}, "counted_from": "the Fermi level", "reference_counted_from": "the Fermi level"}, "ground_state": {"method": "r²SCAN", "program": "our DFT code", "energy_above_hull_meV_per_atom": 12, "magnetic_order": "none"}, "run_times": {"this_property": ["VASP, r²SCAN ground state with its core levels, 2 runs: 42 s (1 atom, 20×20×20 k-mesh) and 6.0 min (20 atoms, 6×6×6 k-mesh) on 16 vCPUs.", "VASP, r²SCAN ΔSCF core-level binding energy from a ground state and a core-hole run, 3 runs: from 3.1 min (40 atoms, 32 k-points) to 4.8 min (27 atoms, 75 k-points) on 16 vCPUs, summing to 13 min.", "Together these used 5.1 vCPU-hours.", "Its runs, timed or not, include those on its reference."]}}